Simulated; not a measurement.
{"formula": "HfGe2", "space_group": "P6_222", "property": "orbital make-up of the electronic states", "method": {"name": "r²SCAN, with Löwdin's projections of the states", "program": "our DFT code", "known_error": "In our tests on 61 crystals, our DFT code and VASP agreed within 0.05 eV on a centre and 1 point on a share nine times in ten, but another choice of orbitals often changes a share by 10 to 60% of itself, and typically moves a centre by 0.1 eV, or by 0.3 for an early metal's d and 0.7 for a metal's p."}, "notes": ["Our DFT code projects the states on free atoms' orbitals, made orthogonal by Löwdin's method, and our own script averages over energy, so counts and shares are approximate.", "A shell's centre is the mean energy of the middle 80% of its filled states, over all its element's atoms, and its marks are the means around their 10% and 90% points. Its count includes its share of the bonds, so a formally empty shell has one too.", "Energies are from the Fermi level, and states are counted down to −17 eV. A shell may have gaps between its marks, so its centre is a mean and needn't be a level. Weight in a distant band can pull a mark far out, and the centre too.", "Densities of states are of both spins, and are converged to about 5%, except beside narrow peaks and in dips. Those at the Fermi level are averaged over about 0.1 eV, so beside a steep edge they take in its tail.", "The rest of the states lies in shells that aren't named, such as most elements' outer s, or in no orbital, as between the atoms. Most metals' empty p shells aren't projected on, so their neighbours' counts and shares take in part of that weight.", "These states are calculated without spin–orbit coupling, which would split Hf 5d."], "values": {"filled_shells": {"Hf 5d": {"electrons_per_atom": 3.2, "centre_eV": -2.41, "lower_mark_eV": -8.0, "upper_mark_eV": -0.5}, "Ge 4s": {"electrons_per_atom": 1.4, "centre_eV": -8.24, "lower_mark_eV": -11.4, "upper_mark_eV": -3.0}, "Ge 4p": {"electrons_per_atom": 2.7, "centre_eV": -3.23, "lower_mark_eV": -8.6, "upper_mark_eV": -0.8}}, "states_at_the_fermi_level_per_eV_per_atom": 0.33, "mean_states_per_eV_per_atom_in_ranges_from_the_fermi_level": {"−1.5 to 0 eV": 0.69, "−0.3 to 0 eV": 0.36, "0 to 0.3 eV": 0.32, "0 to 1.5 eV": 0.29}, "shares_at_the_fermi_level_percent": {"Hf 5d": 57, "Ge 4p": 35, "Ge 4s": 5, "the rest": 3}, "states_at_the_fermi_level_per_eV_per_atom_of_its_element": {"Hf 5d": 0.57, "Ge 4s": 0.025, "Ge 4p": 0.18}}, "structure": {"cell": {"a": 5.103, "c": 7.015}, "sites": [["Hf", "3c", 0.5, 0, 0], ["Ge", "6i", 0.1644, 0.3288, 0]], "relaxed_in": "r²SCAN", "starting_structure": "a calculated one from the Alexandria database"}, "ground_state": {"method": "r²SCAN", "program": "our DFT code", "energy_above_hull_meV_per_atom": 64, "magnetic_order": "none"}, "notes_on_the_results": {"notes": ["Within 1.5 eV of the Fermi level the density of states, per eV and atom and averaged over about 0.1 eV, is highest (1.15) at −1.00 eV. It stays above half of that from −1.93 to −0.58 eV, which reaches beyond those 1.5 eV. Within 1.5 eV of the Fermi level it is lowest (0.23) at +0.65 eV.", "The remaining notes are on the crystal's structure and ground state.", "The crystal lies 64 meV per atom above another structure of this formula, a measured one (COD 2310673) in space group Cmcm."]}, "run_times": {"this_property": ["Our DFT code, r²SCAN single point with density of states (9 atoms, 320 k-points, 2,250-point k-mesh for the density of states): 27 s on 16 vCPUs (AMD EPYC)."]}}